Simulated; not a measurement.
{"formula": "FeSnOS", "space_group": "P4/nmm", "property": "magnetic ground state among collinear orders", "method": {"name": "r²SCAN", "program": "dft", "known_error": "On metals of V to Ni other than oxides and halides in our tests, it told rightly whether a magnet has a net moment or is an antiferromagnet in 82 of 96, made strong magnets' net moments 14% too large on average, and gave moments to 13 of 22 that have no magnetic order. Its competing phases and elements may have used any of our builds. Put on one zero, their energies agreed within 0.13 meV per atom in nine of ten, but about one magnetic run in fifty ended in another state."}, "notes": ["The moments are spins alone, and a site's is that within a sphere whose radius is about 0.4 of its atom's shortest bond.", "The values with spin–orbit coupling rest on a further run, with no atom moved and the spins started along c. All the others leave it out.", "Plain r²SCAN's moments in the antiferromagnetic metals that we tested were about right where the measured ones are large, but 1 to 2 μB too high where those are about 2 μB or less. Plain r²SCAN also gives moments, small or large, to many metals that have no magnetic order.", "Without a U, r²SCAN can turn an insulating sulfide or selenide with moments into a metal, as r²SCAN did GaV₄S₈ in our tests, though most such metals had no gap in HSE06 either."], "caution": "Some of these results are doubtful; see the notes after them.", "values": {"magnetic_order": "antiferromagnetic", "kind_of_order_is_decided_in_this_method": false, "net_moment_μB_per_formula_unit": 0.0, "site_moments_μB": {"Fe": [3.39, -3.39], "O": [0.29, -0.29, 0.0]}, "with_spin_orbit": {"sizes_of_spin_moments_μB": {"Fe": 3.39, "O": {"from": 0.0, "to": 0.29}}}, "without_it_on_the_same_k_points": {"sizes_of_spin_moments_μB": {"Fe": 3.39, "O": {"from": 0.0, "to": 0.29}}}, "list_of_orders": [{"order": "the ground state's order (spins opposed in 1/4 of the Fe–Fe pairs at 2.88 Å, half at 4.04 Å and none at 8.57 Å)", "energy_meV_per_magnetic_atom": -35}, {"order": "spins opposed in 1/4 of the Fe–Fe pairs at 2.88 Å, half at 4.04 Å and half at 8.57 Å", "energy_meV_per_magnetic_atom": -21}, {"order": "spins opposed in half of the Fe–Fe pairs at 2.88 Å, all at 4.04 Å and none at 8.57 Å", "energy_meV_per_magnetic_atom": -21}, {"order": "spins opposed in half of the Fe–Fe pairs at 2.88 Å, all at 4.04 Å and all at 8.57 Å", "energy_meV_per_magnetic_atom": -16.6}, {"order": "parallel spins", "energy_meV_per_magnetic_atom": 0}]}, "structure": {"origin_choice": 2, "cell": {"a": 4.033, "c": 8.596}, "sites": [["Fe", "2c", 0.25, 0.25, 0.018], ["Sn", "2c", 0.25, 0.25, 0.6667], ["O", "2a", 0.75, 0.25, 0], ["S", "2c", 0.25, 0.25, 0.3537]], "relaxed_in": "r²SCAN", "starting_structure": "a calculated one from the Open Quantum Materials Database"}, "ground_state": {"method": "r²SCAN", "program": "dft", "energy_above_hull_meV_per_atom": 189}, "notes_on_the_results": {"notes": ["By their coarse meshes of k-points, the list's energies can be several meV off.", "The magnetic order is undecided, since the states that were compared may fill their orbitals differently. The values are for the one that ends lowest. Spins are opposed in 1/4 of the Fe–Fe pairs at 2.87 Å and in half at 4.03 Å. The spins form (110) layers 2.9 Å apart, two up and two down. The pairs that O bridges at over 140° are Fe–O–Fe at 4.03 Å (171°), half opposed.", "This is the lowest state found from 12 collinear starts. The list's distances and energies, per Fe, are from rougher runs with fewer k-points, on the structure relaxed from parallel spins. With the two compared states relaxed and with the full k-points, this state lies 40 meV per Fe below parallel spins. The list leaves out further states, from −8.1 up.", "This order drops a symmetry axis through the Fe ions, whose partly filled d level can then take a filling of its orbitals that parallel spins may have missed. So its difference from parallel spins may not be a coupling of the spins, and the order is in doubt.", "In its magnetic order, a distortion shifts atoms by up to 0.01 Å, which is averaged out in the structure that is given."]}}